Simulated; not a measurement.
{"formula": "ZrTiSbAs", "space_group": "P6_3mc", "property": "Bader charges", "method": {"name": "r²SCAN, with Bader's analysis of the density", "program": "our DFT code", "known_error": "In our tests on over 100 crystals, our DFT code's and VASP's mean charges of an element differed by 0.01 e in the median, and by about 0.3 e at most, in perchlorates, where our DFT code's match a calculation with all the electrons."}, "notes": ["A Bader charge is not an oxidation state: in a salt it's usually smaller, and in an alloy it also counts how the atoms share the space.", "Our own script averages the atoms' charges, and gives any maximum of the density on a bond between two like atoms of a non-metal or metalloid to those atoms.", "Electrons between the atoms, as in an electride, count as an atom's unless the density has a maximum there.", "The values leave out spin–orbit coupling."], "structure": {"cell": {"a": 3.844, "c": 12.972}, "sites": [["Zr", "2b", "1/3", "2/3", 0], ["Ti", "2b", "1/3", "2/3", 0.286], ["Sb", "2b", "1/3", "2/3", 0.6501], ["As", "2a", 0, 0, 0.3837]], "relaxed_in": "r²SCAN", "starting_structure": "a calculated one from the Open Quantum Materials Database"}, "values": {"mean_charges_e": {"Zr": 1.54, "Ti": 1.38, "Sb": -1.22, "As": -1.7}, "mean_basin_volumes_Å3": {"Zr": 15.2, "Ti": 11.1, "Sb": 31.2, "As": 25.6}}, "ground_state": {"method": "r²SCAN", "program": "our DFT code", "energy_above_hull_meV_per_atom": 5, "magnetic_order": "none"}, "run_times": {"this_property": ["Our DFT code, r²SCAN single point with Bader charges (8 atoms, 676 k-points): 31 s on 4 vCPUs (AMD EPYC)."]}}